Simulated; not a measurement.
{"formula": "La4SnP2", "space_group": "Cmcm", "property": "electric field gradients and quadrupole couplings", "method": {"name": "r²SCAN+rVV10", "program": "dft", "known_error": "In our tests on 74 crystals, none a known magnet or with a U, 83 quadrupole couplings lay typically 10% from the measured ones, but small ones can be far off, and in four salts with nearly degenerate d orbitals Fe's Mössbauer splittings were mostly 1.6 to 3 times too large."}, "notes": ["The gradients are for atoms at rest. Vzz is the tensor's principal value of largest size. A coupling is the size of eQVzz/h, for the isotope's tabulated quadrupole moment Q (Stone, IAEA, INDC(NDS)-0833, 2021). A site's number counts its element's sites in the structure's order.", "Spin–orbit coupling is left out, which can move the gradients at and beside Sn. In our tests it moved some heavy elements' by next to nothing, and Bi's in Bi₂Se₃ by over half.", "The gradients are those of the magnetic state, whose order, uneven filling of the orbitals or slight distortion can give a site a gradient or an asymmetry that the structure's symmetry forbids. Where it makes a site's atoms differ, the largest is given. An NQR line leaves out the hyperfine field of that order, which would split it."], "caution": "Some of these results are doubtful; see the notes after them.", "values": {"sites": {"La1": {"Vzz_1e21_V_per_m2": 16.6, "asymmetry": 0.01, "Vzz_axis": "at 89° to its shortest bond (to P)", "isotope": "139La", "quadrupole_coupling_size_MHz": 82.6, "highest_NQR_line_MHz": 17.7}, "La2": {"Vzz_1e21_V_per_m2": -8.43, "asymmetry": 0.36, "Vzz_axis": "along c", "isotope": "139La", "quadrupole_coupling_size_MHz": 42.0, "highest_NQR_line_MHz": 8.87}, "La3": {"Vzz_1e21_V_per_m2": 8.14, "asymmetry": 0.25, "Vzz_axis": "at 19° to its shortest bond (to P)", "isotope": "139La", "quadrupole_coupling_size_MHz": 40.5, "highest_NQR_line_MHz": 8.63}, "Sn": {"Vzz_1e21_V_per_m2": -8.53, "asymmetry": 0.23}, "P": {"Vzz_1e21_V_per_m2": -0.55, "asymmetry": 0.1}}}, "structure": {"cell": {"a": 4.374, "b": 13.873, "c": 14.489}, "sites": [["La", "4a", 0, 0, 0], ["La", "4c", 0, 0.4386, 0.25], ["La", "8f", 0, 0.2689, 0.618], ["Sn", "4c", 0, 0.1082, 0.25], ["P", "8f", 0, 0.3642, 0.0594]], "relaxed_in": "r²SCAN+rVV10", "starting_structure": "a calculated one from the Alexandria database"}, "ground_state": {"method": "r²SCAN+rVV10", "program": "dft", "energy_above_hull_meV_per_atom": 30, "magnetic_order": "antiferromagnetic"}, "notes_on_the_results": {"notes": ["At Sn and P, a coarser mesh of k-points may change the gradient by up to a quarter, or by 0.04 × 10²¹ V/m² where it is small.", "The remaining notes are on the crystal's structure and ground state.", "Each spin is spread over several atoms or lies between them. The spin density's absolute value adds up to 0.94 μB per formula unit, and the moments within atomic spheres, without their signs, to 0.22. The state that counts as parallel spins has a net moment of 0.87 μB per formula unit. DFT often gives a metal weak moments that the real one lacks, so this one's may not be real."]}, "run_times": {"this_property": ["r²SCAN+rVV10 single point with electric field gradients, 2 runs (14 atoms, spin-polarised): 12 min (216 k-points) and 34 min (450 k-points) on 4 vCPUs (Intel Xeon)."]}}